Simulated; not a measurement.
{"formula": "NbNiSe3", "space_group": "P2_1/m", "property": "Bader charges", "method": {"name": "r²SCAN+rVV10, with Bader's analysis of the density", "program": "our DFT code", "known_error": "In our tests on over 100 crystals, our DFT code's and VASP's mean charges of an element differed by 0.01 e in the median, and by about 0.3 e at most, in perchlorates, where our DFT code's match a calculation with all the electrons."}, "notes": ["Sites are numbered by element in the order of the structure's list, and are given only where an element's atoms differ by 0.05 e or more.", "A Bader charge is not an oxidation state: in a salt it's usually smaller, and in an alloy it also counts how the atoms share the space.", "Our own script averages the atoms' charges, and gives any maximum of the density on a bond between two like atoms of a non-metal or metalloid to those atoms.", "Electrons between the atoms, as in an electride, count as an atom's unless the density has a maximum there."], "values": {"mean_charges_e": {"Ni": 0.26, "Nb": 1.62, "Se": -0.63}, "charges_of_unlike_sites_e": {"Se1": -0.74, "Se2": -0.41, "Se3": -0.73}, "mean_basin_volumes_Å3": {"Ni": 12.9, "Nb": 13.4, "Se": 27.0}}, "structure": {"cell": {"a": 6.043, "b": 3.476, "c": 10.323, "beta": 98.47}, "sites": [["Ni", "2e", 0.178, 0.25, 0.2603], ["Nb", "2e", 0.5066, 0.25, 0.8096], ["Se", "2e", 0.2608, 0.25, 0.0439], ["Se", "2e", 0.682, 0.25, 0.6083], ["Se", "2e", 0.7981, 0.25, 0.2708]], "relaxed_in": "r²SCAN+rVV10", "starting_structure": "a calculated one from the Alexandria database"}, "ground_state": {"method": "r²SCAN+rVV10", "program": "our DFT code", "energy_above_hull_meV_per_atom": 113, "magnetic_order": "none"}, "run_times": {"this_property": ["Our DFT code, r²SCAN+rVV10 single point with Bader charges (10 atoms, 392 k-points): 34 s on 16 vCPUs (Intel Xeon)."]}}